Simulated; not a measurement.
{"material": "amorphous SiO₂/largely crystalline HfO₂ with an oxide layer of 50% Be and 50% Mg", "family": "dipole layers between amorphous silica and largely crystalline hafnia", "design": {"dopant": "Mg", "codopant": "Be", "share": 50}, "added_cations_1e14_per_cm2": {"Be": 3.63, "Mg": 3.63}, "method": "Learned potentials made this structure. NEP89 quenched the two films, and PET-MAD relaxed them, and then, with every mass set to 25 u, melted the middle of the stack at 5000 K, held it at 3200 K for 4.5 ps, cooled it to 1400 K in 9 ps and then to 100 K, and relaxed it. r²SCAN at 500 eV (PAW, Γ point, dipole correction) then relaxed it for up to 12 steps, towards 0.12 eV/Å. Atoms tagged 0 stayed where the potentials put them, and those tagged 2 moved as one body. The undoped stacks' and crystalline oxides' values were calculated beforehand in the DFT code, with the same PAW files. A threshold shift is the vacuum step of a blank, which is the same stack with a layer of HfO₂, less this stack's.", "check_against_measurements": "This method missed its check: for six elements, differences between mean shifts were 0.32 V off, where 0.25 was allowed and predicting no change gives 0.44. That supports a large change's direction, and not its size. The other quantities are unchecked. No measured shift was compared for Be.", "limits": "There is no silicon channel, gate metal or fixed charge, and the layer was put at the interface by hand. The potentials have no explicit long-range electrostatics. PET-MAD's energies favour large dipoles more than r²SCAN's do, so it probably exaggerates differences between layers. The slab's free faces can set its gap. The melt's height is fixed by an assumed volume for each oxide, which the added thickness mostly repeats.", "note": "This is one small glass. Its step scatters from glass to glass by 0.6 to 1.2 V, depending on the layer, so only the mean of many is a prediction. A state's shares are as the DFT code divides it among the atoms, and another division would give other shares.", "zero_of_the_shifts": "The blank only adds HfO₂ to HfO₂, which should shift nothing, yet its vacuum step lies 0.26 ± 0.05 V from that of the stack with no layer, for an unknown cause. So the zero of these shifts is unsure by about that much, and those from the blank were mostly more negative than the measured ones. This layer's mean shift is negative from the blank and positive from the stack with no layer, so the calculation doesn't show which way it moves a threshold.", "threshold_shift_of_all_cells_V": {"mean": -0.134, "standard_error": 0.073, "cells": 125, "mean_from_the_stack_with_no_layer": 0.137}, "r2SCAN": {"vacuum_step_hafnia_less_silica_eV": -2.215, "slab_gap_eV": 4.005, "highest_filled_state_shares": {"Si": 0.04, "O": 0.94, "Hf": 0.0, "Be": 0.02, "Mg": 0.0}, "lowest_empty_state_shares": {"Si": 0.0, "O": 0.42, "Hf": 0.57, "Be": 0.0, "Mg": 0.0}, "threshold_shift_V": 0.282, "largest_force_left_eV_per_angstrom": 0.077, "dopants": {"Be": {"effective_coordination_number": 3.31, "oxygen_bond_angstrom": 1.582, "share_of_its_oxygens_on_Si": 0.79, "share_of_its_oxygens_on_Hf": 0.57}, "Mg": {"effective_coordination_number": 3.85, "oxygen_bond_angstrom": 2.016, "share_of_its_oxygens_on_Si": 0.5, "share_of_its_oxygens_on_Hf": 0.64}}, "Si_O_Si_bridges": 39, "oxygens_on_one_Si": 18, "O_O_bonds": 0}, "structure_from_the_learned_potentials": {"cell_angstrom": [10.5, 10.5, 28.0], "elements": "Si O O O O Si Si O O O Si O Si O O Si Si O Si Si O O O O O O O Si O O Si O O O O O O O Si O Si Si O O Si O Si O O O O Si O O O O Si O O O Si O O Si O O Si O O Si Si Si O Hf Hf O O O O O O O O Hf O Hf O O O O O Hf O Hf O Hf O O O O O Hf Hf O O Hf Hf O O O O O Hf Hf O O O O Hf Hf O O O O Hf Hf O O O O Hf Hf O O Hf Hf O Hf Hf O O O Hf O O O O Be Mg Mg Be Mg O O Be O Mg O O Be", "tags": "0000010110110111001010101011001011000011011001010110110111100001101001002212221211111122212121211221211122121112221111221221121112222221122122111111111111111111", "positions_angstrom": [[2.89, 8.423, 5.899], [7.888, 6.806, 6.247], [8.286, 2.009, 7.226], [9.665, 8.575, 5.751], [4.387, 8.602, 5.324], [7.11, 2.661, 15.802], [6.776, 9.222, 8.781], [4.163, 3.401, 9.801], [2.444, 3.594, 13.867], [8.072, 8.752, 7.917], [8.25, 10.327, 13.316], [9.79, 4.919, 11.079], [1.938, 3.24, 6.966], [7.297, 10.473, 9.62], [8.39, 6.725, 13.629], [9.256, 6.093, 10.033], [1.843, 8.073, 8.44], [3.144, 2.26, 6.487], [0.728, 8.457, 10.805], [1.388, 6.0, 6.441], [6.136, 2.105, 10.731], [4.971, 0.527, 5.734], [4.056, 1.354, 14.106], [1.742, 9.541, 5.542], [8.022, 6.727, 10.931], [8.966, 5.626, 8.436], [10.241, 7.402, 10.063], [7.855, 7.571, 12.319], [0.643, 9.047, 7.899], [0.4, 2.81, 6.662], [0.441, 1.07, 10.205], [2.182, 4.626, 6.203], [5.318, 10.391, 11.611], [1.465, 1.198, 13.758], [7.006, 9.18, 5.489], [5.868, 2.868, 6.178], [1.496, 6.551, 7.972], [10.315, 5.756, 6.144], [2.739, 7.557, 12.741], [5.896, 8.36, 9.927], [8.16, 8.385, 6.322], [0.0, 1.955, 13.953], [9.508, 0.708, 13.838], [10.125, 0.452, 6.271], [8.85, 5.644, 6.812], [2.035, 1.568, 10.24], [0.329, 9.528, 6.361], [2.118, 8.329, 9.964], [4.987, 1.571, 8.238], [10.113, 2.035, 11.148], [3.076, 5.954, 12.852], [9.874, 1.693, 7.243], [1.181, 7.781, 12.215], [10.102, 3.387, 13.211], [2.157, 7.042, 5.464], [7.402, 0.825, 12.379], [5.322, 8.777, 11.407], [2.211, 3.998, 11.276], [8.687, 9.001, 12.437], [5.635, 9.435, 7.654], [4.702, 1.822, 6.645], [6.578, 3.609, 8.54], [3.113, 8.473, 7.516], [3.158, 4.365, 12.569], [2.79, 0.45, 16.77], [1.97, 3.516, 8.551], [2.593, 3.082, 9.96], [10.328, 1.296, 8.728], [8.047, 4.34, 6.348], [5.516, 2.655, 9.341], [7.188, 3.207, 7.07], [5.518, 9.542, 6.04], [3.477, 2.065, 20.848], [10.477, 0.595, 22.242], [1.542, 4.159, 15.694], [6.973, 2.064, 20.853], [5.222, 4.552, 22.618], [5.228, 6.993, 22.669], [2.077, 2.674, 19.013], [5.229, 9.802, 22.614], [7.447, 4.088, 16.504], [5.219, 8.34, 19.028], [8.89, 8.477, 19.094], [3.498, 7.381, 18.471], [3.146, 3.248, 16.607], [0.02, 5.663, 18.743], [10.474, 4.592, 20.661], [10.471, 7.316, 20.856], [10.482, 9.844, 20.657], [8.687, 9.059, 16.679], [1.73, 9.799, 22.612], [5.58, 1.872, 12.801], [3.474, 4.593, 20.663], [3.328, 4.279, 18.36], [10.475, 2.067, 20.855], [6.807, 5.086, 18.148], [1.868, 8.921, 18.934], [3.475, 7.314, 20.859], [8.723, 4.552, 22.617], [0.183, 2.513, 15.515], [6.979, 7.312, 20.85], [2.615, 0.59, 18.695], [9.811, 2.262, 17.476], [2.643, 8.264, 14.191], [1.729, 1.74, 22.665], [3.478, 0.594, 22.24], [1.684, 7.312, 15.792], [8.721, 6.996, 22.676], [3.294, 8.067, 16.723], [6.984, 6.935, 17.022], [8.365, 2.565, 18.822], [3.481, 9.838, 20.658], [6.975, 5.846, 22.245], [8.723, 3.182, 21.144], [5.876, 2.081, 16.675], [2.516, 5.603, 16.665], [6.3, 7.983, 12.481], [0.256, 7.111, 17.408], [6.974, 0.597, 22.244], [8.725, 8.432, 21.141], [0.776, 9.121, 15.961], [1.723, 4.548, 22.617], [8.729, 9.805, 22.609], [4.795, 5.76, 18.283], [6.365, 1.513, 18.599], [1.724, 8.43, 21.141], [2.076, 5.863, 19.062], [6.846, 10.35, 17.513], [0.227, 4.119, 17.473], [5.223, 1.745, 22.671], [5.224, 3.184, 21.143], [5.228, 8.43, 21.142], [1.719, 6.991, 22.671], [6.976, 9.842, 20.66], [10.47, 5.844, 22.247], [7.118, 8.515, 18.228], [8.552, 5.623, 18.833], [1.726, 3.182, 21.141], [3.472, 5.844, 22.248], [0.272, 0.651, 18.037], [8.723, 1.745, 22.67], [6.976, 4.59, 20.662], [10.442, 9.124, 17.816], [5.402, 3.394, 18.934], [7.478, 9.803, 14.668], [4.571, 0.842, 18.763], [3.856, 8.221, 11.814], [6.73, 0.58, 10.87], [4.121, 1.66, 16.107], [2.148, 10.154, 15.04], [10.009, 3.436, 11.605], [7.937, 7.758, 15.339], [0.708, 5.767, 14.732], [6.73, 2.638, 14.254], [2.725, 2.032, 13.777], [0.34, 10.024, 10.758], [9.884, 5.425, 13.284], [4.577, 3.611, 12.508], [8.31, 1.554, 16.204], [7.852, 10.349, 16.163]]}, "structure_after_r2SCAN": {"cell_angstrom": [10.5, 10.5, 28.0], "elements": "Si O O O O Si Si O O O Si O Si O O Si Si O Si Si O O O O O O O Si O O Si O O O O O O O Si O Si Si O O Si O Si O O O O Si O O O O Si O O O Si O O Si O O Si O O Si Si Si O Hf Hf O O O O O O O O Hf O Hf O O O O O Hf O Hf O Hf O O O O O Hf Hf O O Hf Hf O O O O O Hf Hf O O O O Hf Hf O O O O Hf Hf O O O O Hf Hf O O Hf Hf O Hf Hf O O O Hf O O O O Be Mg Mg Be Mg O O Be O Mg O O Be", "tags": "0000010110110111001010101011001011000011011001010110110111100001101001002212221211111122212121211221211122121112221111221221121112222221122122111111111111111111", "positions_angstrom": [[2.89, 8.423, 5.899], [7.888, 6.806, 6.247], [8.286, 2.009, 7.226], [9.665, 8.575, 5.751], [4.387, 8.602, 5.324], [7.135, 2.664, 15.69], [6.776, 9.222, 8.781], [4.166, 3.415, 9.779], [2.464, 3.581, 13.794], [8.072, 8.752, 7.917], [8.273, 10.326, 13.222], [9.793, 4.922, 11.068], [1.938, 3.24, 6.966], [7.303, 10.479, 9.598], [8.397, 6.722, 13.566], [9.248, 6.088, 10.016], [1.843, 8.073, 8.44], [3.144, 2.26, 6.487], [0.705, 8.457, 10.789], [1.388, 6.0, 6.441], [6.134, 2.101, 10.694], [4.971, 0.527, 5.734], [4.079, 1.348, 14.002], [1.742, 9.541, 5.542], [7.991, 6.7, 10.89], [8.966, 5.626, 8.436], [10.212, 7.411, 10.056], [7.847, 7.56, 12.264], [0.643, 9.047, 7.899], [0.4, 2.81, 6.662], [0.468, 1.064, 10.188], [2.182, 4.626, 6.203], [5.348, 10.382, 11.597], [1.502, 1.188, 13.622], [7.006, 9.18, 5.489], [5.868, 2.868, 6.178], [1.496, 6.551, 7.972], [10.315, 5.756, 6.144], [2.749, 7.545, 12.659], [5.921, 8.348, 9.919], [8.16, 8.385, 6.322], [0.036, 1.924, 13.859], [9.554, 0.663, 13.758], [10.125, 0.452, 6.271], [8.85, 5.644, 6.812], [2.07, 1.544, 10.208], [0.329, 9.528, 6.361], [2.1, 8.336, 9.96], [4.987, 1.571, 8.238], [10.179, 2.044, 11.148], [3.104, 5.949, 12.788], [9.874, 1.693, 7.243], [1.175, 7.745, 12.177], [10.13, 3.387, 13.186], [2.157, 7.042, 5.464], [7.457, 0.847, 12.293], [5.336, 8.774, 11.384], [2.202, 3.992, 11.237], [8.685, 8.985, 12.349], [5.635, 9.435, 7.654], [4.702, 1.822, 6.645], [6.578, 3.609, 8.54], [3.113, 8.473, 7.516], [3.173, 4.36, 12.508], [2.784, 0.411, 16.626], [1.97, 3.516, 8.551], [2.605, 3.068, 9.94], [10.328, 1.296, 8.728], [8.047, 4.34, 6.348], [5.511, 2.664, 9.321], [7.188, 3.207, 7.07], [5.518, 9.542, 6.04], [3.431, 1.985, 20.678], [10.43, 0.515, 22.071], [1.527, 4.146, 15.585], [6.926, 1.984, 20.682], [5.175, 4.472, 22.447], [5.181, 6.913, 22.498], [2.01, 2.621, 18.85], [5.182, 9.722, 22.444], [7.464, 4.081, 16.41], [5.171, 8.286, 18.872], [8.84, 8.441, 18.935], [3.459, 7.312, 18.311], [3.134, 3.219, 16.478], [-0.017, 5.642, 18.609], [10.427, 4.512, 20.49], [10.425, 7.236, 20.685], [10.435, 9.764, 20.486], [8.655, 9.05, 16.538], [1.683, 9.719, 22.442], [5.609, 1.88, 12.732], [3.428, 4.513, 20.492], [3.302, 4.232, 18.226], [10.428, 1.987, 20.684], [6.782, 5.07, 18.028], [1.832, 8.869, 18.774], [3.428, 7.234, 20.688], [8.676, 4.472, 22.446], [0.244, 2.431, 15.438], [6.932, 7.232, 20.679], [2.593, 0.518, 18.537], [9.849, 2.234, 17.374], [2.665, 8.268, 14.097], [1.682, 1.66, 22.494], [3.431, 0.514, 22.069], [1.674, 7.303, 15.669], [8.674, 6.916, 22.505], [3.289, 8.055, 16.589], [6.933, 6.924, 16.897], [8.37, 2.542, 18.708], [3.434, 9.758, 20.487], [6.929, 5.766, 22.074], [8.677, 3.102, 20.973], [5.877, 2.082, 16.522], [2.504, 5.586, 16.573], [6.296, 7.969, 12.467], [0.243, 7.088, 17.273], [6.927, 0.517, 22.073], [8.678, 8.352, 20.97], [0.757, 9.1, 15.82], [1.676, 4.468, 22.446], [8.682, 9.725, 22.438], [4.763, 5.712, 18.154], [6.348, 1.497, 18.436], [1.678, 8.35, 20.97], [2.026, 5.815, 18.95], [6.806, 10.336, 17.358], [0.188, 4.118, 17.33], [5.176, 1.665, 22.5], [5.177, 3.104, 20.972], [5.181, 8.35, 20.971], [1.672, 6.911, 22.5], [6.929, 9.762, 20.489], [10.424, 5.764, 22.076], [7.062, 8.51, 18.086], [8.511, 5.637, 18.713], [1.679, 3.102, 20.97], [3.425, 5.764, 22.078], [0.27, 0.599, 17.918], [8.676, 1.665, 22.5], [6.929, 4.51, 20.491], [10.399, 9.09, 17.665], [5.355, 3.347, 18.783], [7.455, 9.832, 14.554], [4.557, 0.817, 18.615], [3.863, 8.214, 11.738], [6.742, 0.589, 10.835], [4.118, 1.635, 15.986], [2.143, 10.127, 14.894], [10.05, 3.446, 11.584], [7.862, 7.754, 15.224], [0.736, 5.758, 14.613], [6.781, 2.685, 14.141], [2.756, 2.029, 13.655], [0.339, 10.028, 10.754], [9.896, 5.436, 13.202], [4.591, 3.613, 12.44], [8.321, 1.55, 16.114], [7.836, 10.353, 16.038]]}, "run_times": ["melt and quench of 2 cells with the learned potential PET-MAD, 64 runs (160 atoms): 2,148 to 7,943 s each on 4 vCPUs (AMD EPYC, Intel Xeon).", "r²SCAN relaxation, 126 runs (160 atoms): 101 to 791 s each on 16 vCPUs (AMD EPYC, Intel Xeon).", "HSE06 single point, 4 runs (160 atoms): 426 to 880 s each on 16 vCPUs (AMD EPYC, Intel Xeon)."]}